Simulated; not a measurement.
{"formula": "MgNi3Ge2", "space_group": "P6_3/mmc", "property": "Bader charges", "method": {"name": "r²SCAN, with Bader's analysis of the density", "program": "our DFT code", "known_error": "In our tests on over 100 crystals, our DFT code's and VASP's mean charges of an element differed by 0.01 e in the median, and by about 0.3 e at most, in perchlorates, where our DFT code's match a calculation with all the electrons."}, "notes": ["Sites are numbered by element in the order of the structure's list, and are given only where an element's atoms differ by 0.05 e or more.", "A Bader charge is not an oxidation state: in a salt it's usually smaller, and in an alloy it also counts how the atoms share the space.", "Our own script averages the atoms' charges, and gives any maximum of the density on a bond between two like atoms of a non-metal or metalloid to those atoms.", "Electrons between the atoms, as in an electride, count as an atom's unless the density has a maximum there."], "values": {"mean_charges_e": {"Mg": 1.63, "Ni": -0.42, "Ge": -0.18}, "charges_of_unlike_sites_e": {"Ni1": -0.11, "Ni2": -0.58}, "mean_basin_volumes_Å3": {"Mg": 5.4, "Ni": 13.6, "Ge": 16.1}}, "structure": {"cell": {"a": 4.023, "c": 11.194}, "sites": [["Mg", "2b", 0, 0, 0.25], ["Ni", "2a", 0, 0, 0], ["Ni", "4f", "1/3", "2/3", 0.1202], ["Ge", "4f", "1/3", "2/3", 0.5972]], "relaxed_in": "r²SCAN", "starting_structure": "a calculated one from the Alexandria database"}, "ground_state": {"method": "r²SCAN", "program": "our DFT code", "energy_above_hull_meV_per_atom": 38, "magnetic_order": "none"}, "run_times": {"this_property": ["Our DFT code, r²SCAN single point with Bader charges (12 atoms, 720 k-points): 42 s on 4 vCPUs (Intel Xeon)."]}}